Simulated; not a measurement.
{"formula": "Te4O9", "space_group": "R-3", "property": "point defect", "of": {"defect": "C on O's site", "site": ["O", "18f", 0.0303, 0.7713, 0.5461]}, "method": {"name": "r²SCAN+rVV10 supercell at one k-point, searched from several starting structures in PBEsol, relaxed in VASP, given its energies by single points in our DFT code, corrected for its size, and set against HSE06's band edges", "program": "VASP 6.6.1 for the supercells' structures, with our DFT code for their energies, our DFT code for the band edges and the permittivity, and pydefect 0.10.1 for the correction", "known_error": "Twenty-four acceptors' levels were 0.26 eV from measured ones on average, and mostly too deep; formation energies were 0.5 eV off for Schottky and Frenkel pairs, nearly all in halides, and a like calculation of neutral oxygen vacancies was 0.8 eV off. All those tests but the oxygen vacancies' had VASP's energies for the supercells, and not our DFT code's. The cells weren't relaxed again in our DFT code, which would usually change the energies only slightly. A capture's relaxation and emission peak are more sensitive to that."}, "notes": ["Charges from +4 to −2 were calculated, in a supercell of 104 atoms whose images lie 11.8 Å apart. There, at one mean-value k-point, away from Γ, VASP relaxed 22 defect structures with PBEsol, and then, with r²SCAN+rVV10, the best at each charge that the defect held. A relaxation stops, often at its first step in the second functional, once it is predicted to gain under 4 meV more in the first or 8 meV in the second, and that gain is counted. One that runs out of steps may have up to 50 meV left. The size correction (after Kumagai and Oba) uses a static permittivity of 7 to 22 by axis. Of three sites it is on the one that is lowest at a charge of −2, by 0.35 and 0.42 eV in PBEsol. Its other charges were started only there, and on another site its levels may differ.", "The remaining notes are on the crystal's structure and ground state.", "The gap in r²SCAN+rVV10 is typically 20 to 30% too narrow, by our tests."], "caution": "Some of these results are doubtful; see the notes after them.", "structure": {"cell": {"a": 9.327, "c": 14.463}, "sites": [["Te", "6c", 0, 0, 0.1817], ["Te", "18f", 0.0214, 0.2847, 0.5808], ["O", "18f", 0.0187, 0.1736, 0.2593], ["O", "18f", 0.0303, 0.7713, 0.5461], ["O", "18f", 0.0328, 0.1795, 0.9004]], "relaxed_in": "r²SCAN+rVV10", "starting_structure": "a measured one from the Crystallography Open Database"}, "values": {"host_band_gap_eV": 3.57, "stable_charges": [4, 3, 2, 1, 0], "further_charges_may_be_stable": true, "transition_levels": [{"charges": "+4/+3", "above_valence_band_eV": 1.96, "below_conduction_band_eV": 1.61}, {"charges": "+3/+2", "above_valence_band_eV": 2.17, "below_conduction_band_eV": 1.4}, {"charges": "+2/+1", "above_valence_band_eV": 2.35, "below_conduction_band_eV": 1.22}, {"charges": "+1/0", "above_valence_band_eV": 2.49, "below_conduction_band_eV": 1.08}], "formation_energy_with_fermi_level_at_valence_band_top_eV": {"+4": null, "+3": 0.32, "+2": 2.49, "+1": 4.84, "0": 7.34}, "formation_energy_with_fermi_level_in_mid_gap_eV": 5.5, "growth_for_these_energies": {"chemical_potentials_from_elements_at_0_K_eV": {"C": -2.53, "O": -0.81}, "in_equilibrium_with": ["solid TeO₂ from the Materials Project", "solid CO₂ from the Materials Project"]}, "unpaired_electrons": {"+4": null, "+3": 1, "+2": 0, "+1": 1, "0": 0}}, "ground_state": {"method": "r²SCAN+rVV10", "program": "our DFT code", "energy_above_hull_meV_per_atom": 0, "magnetic_order": "none"}, "notes_on_the_results": {"notes": ["Aligned by the mean electrostatic potential, HSE06's valence-band top lies 0.53 eV below r²SCAN+rVV10's, and its conduction-band bottom 0.28 eV above r²SCAN+rVV10's, whose gap is 2.76 eV with the supercell's settings. These values leave out spin–orbit coupling, which hardly changes the ground state's gap. Unless it is said below, a deep level stays put while those edges move, so its depth changes by that edge's shift.", "The formation energies and levels are from single points in our DFT code with r²SCAN+rVV10, at the same k-point, on the structures that VASP relaxed: the perfect cell's and the defect's at charges of +4, +3, +2, +1, 0, −1 and −2. The elements' energies are our DFT code's too, as the chemical potentials are. The structures, the spins, the orbitals that decide which states count and the relaxation that follows a capture are VASP's. So are r²SCAN's own gap and band edges above, and the energy by which the perfect crystal traps a carrier, which therefore compares only roughly with the energies here.", "At a charge of −2, it has 1 O at 1.20 Å and 1 Te at 2.24 Å, where O had 2 Te at 1.90 to 2.12 Å, and lies 0.6 Å off the site, and one O atom has moved 1.7 Å towards the defect's site. At a charge of 0, it has 1 O at 1.20 Å and 1 Te at 2.27 Å, where O had 2 Te at 1.90 to 2.12 Å, and lies 0.5 Å off the site, and one O atom has moved 1.7 Å towards the defect's site. At a charge of +1, with one unpaired electron and 80% of the atoms' spin on one Te and five O, it has 2 O at 1.25 Å, where O had 2 Te at 1.90 to 2.12 Å, and lies 1.0 Å off the site, and one O atom has moved 1.8 Å towards the defect's site. At a charge of +2, it has 2 O at 1.22 to 1.30 Å, where O had 2 Te at 1.90 to 2.12 Å, and lies 1.3 Å off the site, and one O atom has moved 2.1 Å towards the defect's site. At a charge of +3, with one unpaired electron and 63% of the atoms' spin on one Te and three O, it has 2 O at 1.25 to 1.29 Å, where O had 2 Te at 1.90 to 2.12 Å, and lies 1.4 Å off the site, and one O atom has moved 1.7 Å off its site.", "By these energies the crystal can't form from O₂ at 1000 K and 1 bar (−1.10 eV for O), so the growth that needs the least of that gas is taken, whether or not it is the best.", "At a charge of −2, but for the move of the conduction-band bottom to HSE06's, electrons are bound hardly more deeply than in the perfect crystal, if at all, and may lie on the host. So that charge isn't counted. Whether a charge more negative than 0 is stable isn't known, since that turns on an energy that this method can't give.", "These numbers aren't settled, and are only for information. With the Fermi level at the valence-band top, the formation energy came out at 10.57 eV at a charge of −1 and 13.28 eV at −2. Counted from the valence-band top, the runs put the level (0/−2) at 2.97 eV.", "With the Fermi level near enough to the valence-band top its energy is below zero, so it would form until it had pushed the Fermi level back.", "The size correction reaches 1.5 eV, so the energy at a charge of +4 is less sure. The charges +3, +2 and +1 are stable by 0.11 eV at most, which is within this method's error, so they may not all be stable. Its structure at a charge of +4 isn't described here, and may differ by bonds that are broken or made. Only the nearest neighbours are listed, so longer bonds may be left out. HSE06 often makes so wide a gap too narrow, by a few tenths of an eV or, in the widest, by over 2 eV, so levels may lie further from one edge or both than is given, and one just inside the true gap may be missed. The edges' error also passes into the formation energies of charged states, and of those with a shallow or localised carrier.", "With two or more holes, this defect may have a lower structure than the search found, since the atoms around it can then bond or move in more ways than were tried. So the values that this is likeliest to change aren't given, and the others are for the structures that were found."]}, "run_times": {"this_property": ["Our DFT code, r²SCAN single point (26 atoms, 32 k-points): 16 s on 4 vCPUs (Intel Xeon).", "Our DFT code, r²SCAN single point (26 atoms, 5×5×5 k-mesh): 8 s on 16 vCPUs (Intel Xeon).", "Our DFT code, r²SCAN single point with band energies, 3 runs (26 atoms, 32 k-points): from 12 s (bands at 15 k-points) to 16 s (bands at 48 k-points) on 16 vCPUs (AMD EPYC), summing to 43 s.", "Our DFT code, r²SCAN single point with band energies (26 atoms, 50 k-points, bands at 4 k-points): 10 s on 4 vCPUs (AMD EPYC).", "Our DFT code, HSE06 single point with band energies (26 atoms, 32 k-points, bands at 1 k-point): 55 s on 16 vCPUs (AMD EPYC).", "Our DFT code, r²SCAN DFPT Γ-point phonons, permittivity and Born charges with their ground state (26 atoms, 50 k-points, 72-point k-mesh for the field's response in a reduced basis): 12 min on 16 vCPUs (AMD EPYC).", "pydefect, finite-size charge corrections, 27 runs: 2 to 4 s each on 4 vCPUs, summing to 71 s.", "Our DFT code, r²SCAN+rVV10 single point, 5 runs (104 atoms, 1 k-point): from 10 min to 16 min (charged cell) on 4 vCPUs (Intel Xeon), summing to 62 min.", "Our DFT code, r²SCAN+rVV10 single point, 3 runs (104 atoms, 1 k-point, spin-polarised, charged cell): 83 s to 3.1 min each on 16 vCPUs (Intel Xeon), summing to 6.2 min.", "Our DFT code, r²SCAN+rVV10 single point with band energies (26 atoms, 50 k-points, bands at 4 k-points): 56 s on 4 vCPUs (Intel Xeon).", "Its runs, timed or not, include those on the perfect crystal, and any on an element, but not those behind its hull of competing phases."]}}